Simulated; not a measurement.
{"material": "amorphous SiO₂/largely crystalline HfO₂ with an oxide layer of 75% Sm and 25% Ga", "family": "dipole layers between amorphous silica and largely crystalline hafnia", "design": {"dopant": "Sm", "codopant": "Ga", "share": 25}, "added_cations_1e14_per_cm2": {"Ga": 1.81, "Sm": 5.44}, "method": "Learned potentials made this structure. NEP89 quenched the two films, and PET-MAD relaxed them, and then, with every mass set to 25 u, melted the middle of the stack at 5000 K, held it at 3200 K for 4.5 ps, cooled it to 1400 K in 9 ps and then to 100 K, and relaxed it. r²SCAN in our DFT code at 500 eV (PAW, Γ point, dipole correction) then relaxed it for up to 12 steps, towards 0.12 eV/Å. Atoms tagged 0 stayed where the potentials put them, and those tagged 2 moved as one body. The undoped stacks' and crystalline oxides' values were calculated beforehand in our DFT code, with the same PAW files. A threshold shift is the vacuum step of a blank, which is the same stack with a layer of HfO₂, less this stack's. The learned potential is poor for open 4f shells, so it melted Y in place of Sm, and only the DFT relaxation tells the two apart. There Sm is trivalent, with its 4f electrons held in the core, so their levels are left out of the gap.", "check_against_measurements": "This method missed its check: for six elements, differences between mean shifts were 0.32 V off, where 0.25 was allowed and predicting no change gives 0.44. That supports a large change's direction, and not its size. The other quantities are unchecked. No measured shift was compared for Ga. No measured shift was compared for Sm.", "limits": "There is no silicon channel, gate metal or fixed charge, and the layer was put at the interface by hand. The potentials have no explicit long-range electrostatics. PET-MAD's energies favour large dipoles more than r²SCAN's do, so it probably exaggerates differences between layers. The slab's free faces can set its gap. The melt's height is fixed by an assumed volume for each oxide, which the added thickness mostly repeats.", "note": "This is one small glass. Its step scatters from glass to glass by 0.6 to 1.2 V, depending on the layer, so only the mean of many is a prediction. A state's shares are as our DFT code divides it among the atoms, and another division would give other shares.", "caution": "Some of these results are doubtful; see the notes after them.", "zero_of_the_shifts": "The blank only adds HfO₂ to HfO₂, which should shift nothing, yet its vacuum step lies 0.26 ± 0.05 V from that of the stack with no layer, for an unknown cause. So the zero of these shifts is unsure by about that much, and those from the blank were mostly more negative than the measured ones.", "threshold_shift_of_all_cells_V": {"mean": -0.354, "standard_error": 0.072, "cells": 126, "mean_from_the_stack_with_no_layer": -0.102}, "r2SCAN": {"vacuum_step_hafnia_less_silica_eV": -1.478, "slab_gap_eV": 4.044, "highest_filled_state_shares": {"Si": 0.03, "O": 0.95, "Hf": 0.0, "Sm": 0.02, "Ga": 0.0}, "lowest_empty_state_shares": {"Si": 0.0, "O": 0.47, "Hf": 0.51, "Sm": 0.01, "Ga": 0.01}, "threshold_shift_V": -0.354, "largest_force_left_eV_per_angstrom": 0.147, "dopants": {"Ga": {"effective_coordination_number": 4.37, "oxygen_bond_angstrom": 1.87, "share_of_its_oxygens_on_Si": 0.44, "share_of_its_oxygens_on_Hf": 0.56}, "Sm": {"effective_coordination_number": 6.07, "oxygen_bond_angstrom": 2.384, "share_of_its_oxygens_on_Si": 0.48, "share_of_its_oxygens_on_Hf": 0.65}}, "Si_O_Si_bridges": 41, "oxygens_on_one_Si": 14, "O_O_bonds": 0}, "structure_from_the_learned_potentials": {"cell_angstrom": [10.5, 10.5, 29.0], "elements": "Si O O O O Si O Si O O O O O O O O Si O O O O Si Si O Si Si Si Si O O O O O O O O O Si O O O Si Si O O O Si O Si Si Si Si O O Si O O O O O O O Si Si O O Si Si O Si O O Hf O O O Hf O O Hf O Hf Hf Hf O O O Hf Hf Hf O O O O O O O O O O O Hf O Hf Hf O O O Hf Hf O Hf O Hf O O O O O Hf Hf O O O O O Hf O O O O Hf Hf O Hf O O O O O O O Hf Hf O Sm O Sm O Sm O Ga O O O Ga O O Sm O O O Sm Sm", "tags": "11111001100110100000000001110111011111111100100110011011011010110000000121211111112121121212121212212222112111111121222221222111221221112222122211111111111111111111", "positions_angstrom": [[1.559, 9.342, 11.202], [7.029, 4.137, 11.319], [8.505, 7.824, 12.836], [3.216, 6.458, 12.304], [4.322, 0.127, 10.502], [8.188, 0.898, 6.842], [1.486, 5.811, 5.193], [5.095, 0.753, 11.808], [4.174, 5.691, 15.502], [5.612, 6.841, 7.189], [10.018, 4.666, 8.452], [5.959, 6.633, 11.546], [9.786, 2.75, 16.18], [2.063, 1.444, 7.813], [8.642, 9.128, 10.451], [3.98, 1.221, 5.864], [5.26, 0.381, 6.435], [0.76, 6.857, 7.508], [5.217, 0.581, 8.036], [10.128, 4.132, 5.946], [8.543, 2.496, 7.168], [6.962, 6.324, 7.988], [1.515, 7.2, 6.102], [6.756, 0.891, 6.03], [4.861, 9.972, 9.144], [1.878, 6.466, 11.264], [0.633, 2.567, 10.996], [7.629, 1.113, 13.175], [9.312, 0.175, 5.868], [4.27, 2.102, 12.011], [3.85, 7.839, 17.686], [2.146, 3.195, 10.778], [3.102, 7.544, 6.316], [8.697, 10.434, 12.81], [6.662, 1.207, 11.856], [2.37, 9.927, 12.496], [6.238, 9.348, 9.73], [1.571, 0.575, 13.352], [1.634, 10.311, 9.935], [0.161, 1.779, 9.6], [6.372, 5.501, 9.227], [5.988, 5.225, 10.787], [1.259, 4.335, 5.906], [4.125, 8.691, 8.451], [1.59, 5.713, 9.811], [7.865, 5.227, 7.122], [2.407, 1.551, 6.183], [4.447, 2.763, 15.304], [3.044, 2.882, 14.488], [0.943, 5.465, 8.329], [9.067, 4.085, 7.201], [7.717, 9.15, 9.147], [8.385, 2.51, 13.474], [0.387, 9.993, 7.732], [9.065, 9.087, 12.001], [7.109, 0.664, 14.667], [1.448, 0.438, 5.487], [10.034, 3.641, 11.382], [4.487, 4.478, 10.839], [7.754, 7.709, 8.421], [2.81, 1.311, 14.18], [8.077, 10.421, 8.187], [7.932, 6.831, 13.975], [3.519, 3.456, 11.592], [0.643, 8.482, 5.549], [5.111, 9.277, 6.11], [0.287, 9.986, 6.109], [4.492, 8.036, 6.994], [2.027, 2.975, 5.449], [0.948, 0.635, 8.733], [1.867, 4.512, 7.409], [3.075, 3.863, 13.167], [8.318, 9.624, 22.269], [8.521, 0.871, 17.955], [4.437, 9.617, 23.755], [10.249, 9.357, 16.74], [10.059, 1.122, 19.4], [6.379, 5.834, 16.912], [0.567, 9.884, 19.625], [10.353, 7.308, 16.597], [0.569, 0.17, 14.496], [9.938, 8.152, 19.716], [0.484, 0.862, 23.366], [4.203, 0.901, 19.378], [7.203, 0.875, 21.985], [8.443, 2.542, 20.119], [0.806, 7.554, 18.441], [5.735, 0.87, 23.379], [5.097, 7.479, 16.08], [3.075, 6.108, 22.274], [8.542, 9.67, 20.075], [1.628, 9.61, 23.793], [10.389, 5.166, 16.941], [4.438, 6.112, 23.756], [8.785, 6.126, 20.147], [1.63, 6.107, 23.793], [6.217, 8.139, 19.262], [6.883, 6.124, 23.807], [1.633, 2.609, 23.792], [3.011, 6.141, 20.171], [4.488, 4.367, 21.791], [0.486, 7.86, 23.37], [4.484, 0.865, 21.794], [0.485, 4.36, 23.369], [0.894, 3.41, 17.19], [6.768, 3.131, 16.535], [4.441, 2.619, 23.748], [1.896, 3.632, 15.343], [7.17, 2.492, 18.4], [4.261, 7.674, 19.594], [0.87, 1.538, 12.254], [7.296, 9.576, 18.34], [1.378, 7.309, 15.48], [3.862, 4.362, 19.64], [9.73, 0.874, 21.782], [4.148, 8.664, 14.884], [9.735, 7.869, 21.786], [4.488, 7.86, 21.797], [9.688, 9.624, 23.74], [5.734, 4.37, 23.381], [8.321, 6.123, 22.274], [0.254, 3.266, 19.199], [7.206, 7.872, 21.989], [6.884, 2.621, 23.801], [6.88, 9.621, 23.798], [3.46, 9.588, 19.998], [4.894, 4.206, 16.643], [8.082, 4.4, 18.415], [1.957, 0.86, 21.978], [9.689, 6.118, 23.748], [5.404, 5.765, 19.492], [8.319, 2.624, 22.27], [3.074, 9.611, 22.276], [3.179, 2.512, 20.152], [7.179, 6.269, 18.729], [6.258, 9.246, 16.651], [9.732, 4.372, 21.785], [1.961, 7.859, 21.984], [7.205, 4.377, 21.99], [1.957, 4.36, 21.979], [3.654, 0.492, 17.551], [9.691, 2.62, 23.742], [5.736, 7.867, 23.383], [3.073, 2.612, 22.271], [6.168, 0.68, 19.02], [2.086, 5.827, 14.136], [0.149, 9.037, 11.896], [5.006, 0.186, 15.257], [0.791, 6.102, 12.382], [4.814, 7.932, 12.73], [8.538, 7.796, 18.171], [9.394, 4.294, 19.85], [8.214, 5.23, 13.679], [8.741, 6.876, 15.406], [3.108, 4.197, 17.768], [8.502, 3.941, 12.287], [5.041, 10.185, 13.007], [6.383, 7.241, 14.305], [8.475, 4.452, 15.865], [5.303, 3.168, 18.697], [0.846, 1.293, 17.81], [2.165, 7.971, 10.682], [9.422, 0.617, 15.692], [1.783, 9.643, 17.713]]}, "structure_after_r2SCAN": {"cell_angstrom": [10.5, 10.5, 29.0], "elements": "Si O O O O Si O Si O O O O O O O O Si O O O O Si Si O Si Si Si Si O O O O O O O O O Si O O O Si Si O O O Si O Si Si Si Si O O Si O O O O O O O Si Si O O Si Si O Si O O Hf O O O Hf O O Hf O Hf Hf Hf O O O Hf Hf Hf O O O O O O O O O O O Hf O Hf Hf O O O Hf Hf O Hf O Hf O O O O O Hf Hf O O O O O Hf O O O O Hf Hf O Hf O O O O O O O Hf Hf O Sm O Sm O Sm O Ga O O O Ga O O Sm O O O Sm Sm", "tags": "11111001100110100000000001110111011111111100100110011011011010110000000121211111112121121212121212212222112111111121222221222111221221112222122211111111111111111111", "positions_angstrom": [[1.523, 9.268, 11.136], [6.893, 3.894, 11.076], [8.314, 7.884, 12.673], [3.088, 6.314, 12.255], [4.276, 0.109, 10.48], [8.188, 0.898, 6.842], [1.486, 5.811, 5.193], [5.103, 0.737, 11.747], [3.975, 5.548, 15.448], [5.612, 6.841, 7.189], [10.018, 4.666, 8.452], [5.929, 6.442, 11.492], [9.604, 2.52, 15.914], [2.063, 1.444, 7.813], [8.664, 9.246, 10.404], [3.98, 1.221, 5.864], [5.26, 0.381, 6.435], [0.76, 6.857, 7.508], [5.217, 0.581, 8.036], [10.128, 4.132, 5.946], [8.543, 2.496, 7.168], [6.962, 6.324, 7.988], [1.515, 7.2, 6.102], [6.756, 0.891, 6.03], [4.861, 9.972, 9.144], [1.776, 6.403, 11.243], [0.59, 2.408, 11.037], [7.581, 1.076, 13.078], [9.312, 0.175, 5.868], [4.417, 2.155, 11.938], [3.629, 7.718, 17.394], [2.113, 2.962, 10.764], [3.102, 7.544, 6.316], [8.786, 10.462, 12.842], [6.711, 1.023, 11.703], [2.376, 9.797, 12.419], [6.225, 9.323, 9.738], [1.579, 0.39, 13.343], [1.645, 10.275, 9.91], [0.088, 1.686, 9.625], [6.329, 5.456, 9.152], [5.896, 5.084, 10.663], [1.259, 4.335, 5.906], [4.125, 8.691, 8.451], [1.567, 5.623, 9.814], [7.865, 5.227, 7.122], [2.407, 1.551, 6.183], [4.29, 2.74, 15.21], [2.943, 2.823, 14.336], [0.943, 5.465, 8.329], [9.067, 4.085, 7.201], [7.709, 9.16, 9.131], [8.192, 2.548, 13.362], [0.387, 9.993, 7.732], [9.046, 9.112, 11.949], [7.027, 0.612, 14.528], [1.448, 0.438, 5.487], [10.036, 3.528, 11.415], [4.364, 4.427, 10.659], [7.754, 7.709, 8.421], [2.81, 1.246, 14.002], [8.077, 10.421, 8.187], [7.732, 6.762, 13.688], [3.489, 3.39, 11.501], [0.643, 8.482, 5.549], [5.111, 9.277, 6.11], [0.287, 9.986, 6.109], [4.492, 8.036, 6.994], [2.027, 2.975, 5.449], [0.948, 0.635, 8.733], [1.867, 4.512, 7.409], [3.02, 3.815, 13.041], [8.12, 9.311, 21.998], [8.302, 0.63, 17.715], [4.24, 9.304, 23.484], [9.756, 9.076, 16.686], [9.905, 0.834, 19.078], [6.368, 5.629, 16.524], [0.389, 9.611, 19.298], [10.021, 7.025, 16.444], [0.808, -0.171, 14.618], [9.8, 7.907, 19.472], [0.286, 0.55, 23.095], [4.007, 0.619, 19.107], [7.005, 0.562, 21.715], [8.261, 2.236, 19.868], [0.591, 7.189, 18.219], [5.537, 0.557, 23.109], [4.968, 7.337, 15.827], [2.878, 5.795, 22.004], [8.346, 9.362, 19.815], [1.431, 9.297, 23.523], [10.208, 4.944, 16.546], [4.24, 5.799, 23.486], [8.518, 5.798, 19.909], [1.432, 5.794, 23.523], [6.015, 7.774, 18.978], [6.685, 5.811, 23.537], [1.435, 2.296, 23.522], [2.834, 5.858, 19.924], [4.29, 4.055, 21.521], [0.288, 7.548, 23.1], [4.286, 0.552, 21.523], [0.287, 4.047, 23.099], [0.69, 3.152, 16.929], [6.497, 2.872, 16.403], [4.243, 2.307, 23.478], [1.677, 3.463, 15.093], [6.93, 2.167, 18.213], [4.035, 7.408, 19.274], [0.752, 1.353, 12.31], [7.185, 9.27, 18.078], [1.157, 7.429, 15.488], [3.524, 4.015, 19.382], [9.533, 0.562, 21.511], [3.943, 8.504, 14.685], [9.537, 7.556, 21.516], [4.29, 7.547, 21.526], [9.49, 9.311, 23.469], [5.537, 4.057, 23.111], [8.123, 5.811, 22.004], [0.058, 3.033, 18.918], [7.008, 7.559, 21.718], [6.686, 2.308, 23.531], [6.683, 9.308, 23.528], [3.308, 9.287, 19.756], [4.762, 4.116, 16.607], [7.855, 4.083, 18.182], [1.759, 0.547, 21.707], [9.491, 5.805, 23.477], [5.015, 5.348, 18.717], [8.121, 2.312, 22.0], [2.876, 9.298, 22.006], [2.874, 2.161, 19.899], [6.972, 5.95, 18.434], [6.138, 9.013, 16.404], [9.535, 4.059, 21.515], [1.764, 7.546, 21.714], [7.008, 4.064, 21.72], [1.76, 4.047, 21.709], [3.483, 0.26, 17.26], [9.493, 2.307, 23.471], [5.539, 7.554, 23.113], [2.876, 2.299, 22.001], [5.968, 0.296, 18.749], [1.888, 5.782, 14.174], [0.128, 8.968, 11.873], [4.873, 0.153, 15.196], [0.627, 6.131, 12.318], [4.648, 7.924, 12.464], [8.342, 7.413, 17.944], [9.166, 3.999, 19.592], [8.019, 5.207, 13.283], [8.567, 6.724, 15.09], [2.823, 3.873, 17.529], [8.384, 3.866, 12.032], [4.981, 10.197, 12.944], [6.198, 7.16, 14.076], [8.205, 4.167, 15.442], [5.028, 2.726, 18.604], [0.596, 1.047, 17.457], [2.135, 7.894, 10.63], [9.301, 0.359, 15.467], [1.633, 9.255, 17.055]]}, "notes_on_the_results": {"known_limit": "Where our DFT code holds a lanthanide's 4f shell in the core, it uses pslibrary's PAW files with an added f projector. That projector was set by agreement with VASP, so a repeat in VASP isn't wholly independent. "}, "run_times": ["melt and quench of 2 cells with the learned potential PET-MAD, 64 runs (164 atoms): 3,313 to 5,301 s each on 4 vCPUs (AMD EPYC, Intel Xeon).", "r²SCAN relaxation in our DFT code, 128 runs (164 atoms): 157 to 1,051 s each on 16 vCPUs (AMD EPYC, Intel Xeon).", "HSE06 single point in our DFT code, 4 runs (164 atoms): 526 to 1,251 s each on 16 vCPUs (AMD EPYC, Intel Xeon)."]}